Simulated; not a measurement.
{"material": "amorphous Ge₃₆S₆₄", "nominal_atomic_percent": {"Ge": 36.0, "S": 64.0}, "how_its_cells_were_made": "A learned potential (a NEP) cooled 6 melts of about 100 atoms (starting temperature 1200 K) at 0.7 K/ps, under 0.3 GPa, and another, PET-MAD, annealed them. VASP, in r²SCAN+rVV10 without spin, then relaxed each glass's atoms and volume at 0 K. The melts were cooled under a load, which was chosen to bring six trial glasses near their measured densities. So fast a quench leaves more disorder than a real glass has, and the composition may really crystallise or unmix.", "cell": "Number 3 of 6. One cell's values scatter about the glass's.", "atoms_in_the_cell": {"Ge": 36, "S": 64}, "structure": {"method": "A learned potential's quench, last relaxed in r²SCAN+rVV10 by our DFT code.", "cubic_cell_side_angstrom": 13.804, "positions_angstrom": {"Ge": [[13.47, 2.24, 5.25], [2.65, 3.99, 5.38], [5.4, 1.25, 9.77], [8.89, 12.94, 1.2], [10.43, 10.56, 4.07], [10.58, 11.47, 7.41], [13.34, 1.02, 13.44], [1.87, 7.01, 13.35], [5.39, 2.83, 3.54], [0.92, 7.89, 5.52], [12.94, 5.56, 5.17], [2.73, 13.8, 13.1], [2.17, 3.43, 12.83], [9.99, 2.3, 13.27], [0.5, 5.43, 10.53], [6.39, 7.62, 8.14], [8.22, 7.86, 3.4], [8.63, 4.85, 12.45], [7.14, 10.37, 9.99], [9.9, 9.7, 0.74], [0.76, 12.21, 1.5], [6.04, 4.38, 7.23], [4.99, 10.58, 7.33], [3.16, 1.51, 5.38], [10.78, 0.92, 7.14], [11.13, 7.79, 11.4], [11.74, 10.09, 9.15], [7.57, 12.84, 7.66], [0.29, 8.47, 8.79], [11.98, 3.88, 7.96], [7.09, 7.27, 11.42], [2.03, 9.18, 2.53], [7.39, 5.03, 3.49], [3.72, 0.04, 7.26], [2.83, 10.38, 13.35], [6.75, 11.3, 2.91]], "S": [[2.52, 13.56, 1.49], [0.47, 2.91, 0.41], [11.92, 11.22, 5.48], [5.0, 10.83, 9.53], [9.37, 5.96, 3.09], [11.99, 7.94, 8.36], [4.79, 0.76, 3.91], [9.83, 11.66, 13.44], [6.41, 3.36, 9.12], [8.98, 6.24, 10.67], [11.43, 1.42, 5.05], [7.14, 9.45, 12.03], [12.87, 7.59, 4.28], [7.81, 9.26, 1.64], [6.22, 6.91, 3.72], [12.22, 4.86, 9.95], [7.56, 6.04, 7.15], [10.23, 2.63, 8.47], [3.98, 5.03, 7.02], [6.9, 11.21, 6.36], [11.58, 1.3, 12.09], [11.49, 9.89, 2.28], [0.67, 10.83, 13.56], [8.24, 2.7, 11.93], [3.22, 5.23, 13.66], [1.13, 0.65, 4.73], [8.84, 0.22, 6.3], [3.92, 12.06, 12.33], [9.62, 1.24, 1.42], [8.96, 12.27, 3.41], [1.78, 3.62, 10.64], [13.48, 3.93, 3.75], [13.74, 6.31, 12.49], [11.1, 5.09, 6.31], [6.69, 12.76, 1.1], [0.87, 10.93, 3.33], [3.84, 4.32, 3.4], [3.87, 1.91, 12.84], [11.87, 13.22, 8.26], [1.75, 6.89, 9.42], [3.29, 11.75, 6.55], [6.99, 3.47, 5.2], [1.11, 9.5, 6.99], [6.89, 3.49, 1.98], [8.12, 8.91, 8.63], [2.98, 8.54, 12.11], [0.04, 2.8, 7.4], [5.92, 0.59, 7.48], [3.85, 9.91, 1.5], [10.47, 7.82, 13.67], [0.85, 0.09, 11.92], [3.1, 0.78, 9.22], [10.38, 9.89, 10.92], [0.8, 5.95, 6.6], [2.79, 8.08, 4.3], [6.87, 5.99, 13.24], [0.83, 7.67, 1.4], [5.39, 6.93, 10.02], [9.12, 9.01, 5.06], [10.38, 4.45, 13.79], [0.03, 10.17, 10.16], [12.76, 13.51, 1.4], [4.82, 8.44, 6.78], [8.18, 12.38, 9.78]]}}, "density": {"method": "The volume that VASP's r²SCAN+rVV10 gave after the learned potential's quench.", "known_error": "It was about 4% under the measured density in 32 chalcogenide glasses and films.", "g_per_cm3": 2.95}, "thermal_conductivity": {"method": "Calculated by the harmonic theory of Allen and Feldman, in r²SCAN+rVV10 without spin, by our plane-wave PAW DFT code. That relaxed the cell's atoms again at its volume, to 0.003 eV/Å, and found its force constants by perturbation theory, at 300 eV and Γ. They were interpolated to 4×4×4 wavevectors, with the long-ranged forces of the Born charges. A mode's diffusivity sums its couplings to the others by the heat flux, and we gave that sum's delta function a Gaussian's standard deviation of 0.61 meV, which is four spacings of the lower half of the modes. The modes have Bose–Einstein statistics, and the structure is frozen at every temperature. Anharmonicity, the long free paths of sound waves, any electrons' heat and a film's interfaces are left out.", "known_error": "It usually reads low, and it failed its check on changes. For about 35 chalcogenide glasses and films at room temperature, it gave a median of about 0.75 of the measured value, and 0.6 to 1.15 for eight in ten. Most bulk selenides read about 0.7, as did Ge₂Sb₂Te₅, the best-measured film, while one laboratory's films and two Te-rich glasses mostly read high. It followed the changes among bulk Ge–Ga–Se glasses, but among like tellurides it did worse than assuming none. Other temperatures are unchecked, and many such glasses soften or crystallise below 600 K.", "at_300_k_w_per_m_k": 0.258, "along_x_y_and_z_at_300_k_w_per_m_k": [0.152, 0.422, 0.201], "by_temperature_w_per_m_k": {"100 K": 0.2, "150 K": 0.228, "200 K": 0.244, "250 K": 0.253, "300 K": 0.258, "400 K": 0.265, "500 K": 0.268, "600 K": 0.27}}, "dielectric_response": {"method": "Perturbation theory in r²SCAN+rVV10 by our DFT code, on one shifted k-point, with the ions' part from the harmonic modes at Γ. One soft mode can dominate that part in a cell.", "known_error": "These weren't checked against measurements, and defect levels in a quenched cell's gap can inflate them. In 99 chalcogenide cells the electronic constant was a median 6% above that of a method in VASP, and the static one 9%.", "electronic_dielectric_constant": 5.08, "static_dielectric_constant": 7.55, "mean_born_charges_e": {"Ge": 2.42, "S": -1.36}}, "run_times": ["r²SCAN+rVV10 relaxation, perturbation theory with a field and Allen–Feldman sums in our DFT code (100 atoms): 626 s on 16 vCPUs (AMD EPYC)."]}